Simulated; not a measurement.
{"material": "amorphous Al₃O₃N", "defect": "Ga in place of Al", "method": "These results are calculated by density functional theory, in the hybrid HSE06 unless a key names another functional. The film is modelled by 6 periodic cells, with no surface, which were chosen from 12 for a low energy and a wide gap. First the learned potential PET-MAD-S 1.6 quenched them from the melt at about 60 K/ps, with springs to keep hot anions from pairing. r²SCAN then aged each by keeping whichever of over 100 local disturbances lowered it, and r²SCAN+rVV10 relaxed it to zero stress. Plain r²SCAN then relaxed its atoms once more. Each site is a random Al atom of a cell. The film only relaxes about the defect, and isn't melted or annealed with it, so an impurity that was there during growth may be bonded otherwise. Our plane-wave PAW DFT code relaxed each charge at fixed volume and spin, first in r²SCAN (500 eV) from distorted starts and from the neighbouring charges' structures, and then in HSE06 (450 eV) from the best of those, at the k-point (¼, ¼, ¼), with Γ too for the band edges. Spin–orbit coupling and zero-point motion are left out. Charged cells have Kumagai and Oba's correction, and vertical levels that of Gake et al., both in our own code, with the film's dielectric constants from perturbation theory in r²SCAN, at Γ in one to three of its cells.", "known_error": "In our tests, mostly on vacancies, H and main-group guests in oxides and nitrides, a site's thermodynamic level in HSE06 moved by 0.05 eV in VASP at the same structures (root mean square), by 0.2 in a cell four times as large, and by 0.2 with 60% more starts, which moved a mean of six sites by 0.1. Most hardly moved, and a few by 1 eV or more. Those starts moved HSE06's vertical levels by 0.4 eV, and formation energies in both HSE06 and r²SCAN by 0.2, apart from two sites in Si₃N₄. Where we compared them, HSE06's gaps of such cells lay from about 1.5 eV under measured ones (SiO₂ and AlN) to about 1 over (Nb₂O₅), so whether a level near an edge is in a real film's gap isn't settled.", "check_against_measurements": "We found no measured level of an identified defect in an amorphous nitride. In HSE06, eleven vertical levels in amorphous oxides were 0.9 eV from measured absorption, photoemission and detrapping energies (root mean square), which misses our bar of 0.6, though an absorption also has the attraction that these leave out. The error in a change was 1.2 eV, against 2.1 for predicting none. HSE06's thermodynamic levels in two silicate glasses failed against redox potentials in melts: under 80% of pairs were in order, and changes were worse than predicting none. A melt compensates each charge and these cells don't, and the errors follow the defect's charge, by about 1 eV for each unit.", "definitions": "A level is the Fermi level at which two relaxed charges are equal in energy, whatever barrier lies between them. A vertical level keeps the atoms of its first charge, and has no attraction between electron and hole. Each method's edges are its own highest filled and lowest empty levels of the same cell with nothing added. They can be tail states, and they and the film's own traps can lie on the miscoordinated atoms that a fast quench leaves. U is the level at which a charge gains an electron less that at which it loses one. It is given only at sites where every carrier is on or beside the defect, and the spin on the Ga changes in both steps with no bond between anions made or broken, so its mean needn't be the difference of the mean levels. A carrier counts as spread if under about half of it lies in a sphere of 15 atoms' volume. So small a cell can't hold a shallow, hydrogen-like state. A state with no unpaired electron is spin-restricted. Each method has its own state of each charge, which is the lowest that it found, except that one with a spread carrier has to be 0.7 eV lower to count, and one with a carrier trapped elsewhere 0.5 eV. Charges that weren't tried can be lower, as the film itself can trap further carriers. A bond is any contact within 0.45 Å of the covalent radii's sum that no third atom bridges at over 80°. Formation energies have the Fermi level at the method's own valence edge, and exchange atoms with α-Ga and fcc Al. They leave out what the glass itself gained, where undoing the defect shows a gain. If the Ga held all the change, its formal valence would be the charge plus 3. An atom's spin or share is that in its Voronoi cell.", "charges_tried": ["+1", "0", "−1", "−2"], "site": "5 of 6", "place_angstrom": [8.19, 9.63, 8.49], "bonds_of_the_Al_that_was_there_in_r2scan": "O at 1.75, O at 1.76, N at 1.80, O at 1.80 Å", "the_host_cells_atoms_by_number_of_bonds_in_r2scan": {"Al": {"4": 36, "5": 11, "6": 1}, "N": {"3": 1, "4": 15}, "O": {"2": 4, "3": 42, "4": 2}}, "structure_before_relaxing_made_from_the_r2scan_host": {"lattice_angstrom": [[10.747, 0.063, -0.013], [0.063, 10.607, -0.083], [-0.013, -0.084, 10.771]], "positions_angstrom": {"Al1": [4.97, 9.15, 8.51], "Al2": [7.06, 2.81, 0.68], "Al3": [4.66, 8.44, 1.82], "Al4": [0.0, 4.82, 3.97], "Al5": [1.04, 0.52, 3.96], "Al6": [10.38, 3.43, 6.96], "Al7": [1.44, 8.41, 1.84], "Al8": [4.09, 1.99, 5.47], "Al9": [0.85, 1.63, 9.69], "Al10": [5.42, 4.84, 6.06], "Al11": [10.29, 10.41, 0.1], "Al12": [6.52, 3.32, 3.67], "Al13": [8.09, 8.86, 5.52], "Al14": [4.03, 7.39, 6.82], "Al15": [5.73, 10.06, 4.16], "Al16": [8.5, 2.11, 8.92], "Al17": [7.48, 10.3, 1.66], "Al18": [2.21, 3.86, 5.64], "Al19": [1.38, 2.98, 1.75], "Al20": [2.85, 3.93, 10.62], "Al21": [6.45, 6.98, 9.17], "Al22": [5.55, 5.58, 1.44], "Al23": [3.93, 1.57, 8.52], "Al24": [3.11, 9.58, 5.5], "Al25": [1.36, 7.62, 8.22], "Al26": [2.93, 4.55, 7.99], "Al27": [8.13, 5.8, 4.82], "Al28": [8.09, 5.38, 10.43], "Al29": [6.74, 0.98, 6.61], "Al30": [8.04, 4.92, 7.69], "Al31": [2.77, 5.56, 2.85], "Al32": [5.24, 0.34, 0.28], "Al33": [8.39, 7.1, 2.32], "Al34": [9.85, 7.68, 10.35], "Al35": [1.31, 1.1, 6.67], "Al36": [2.24, 10.04, 9.14], "Al37": [3.59, 6.93, 9.96], "Al38": [9.07, 2.25, 4.69], "Al39": [5.78, 6.73, 4.04], "Al40": [5.72, 4.04, 9.25], "Al41": [9.47, 7.08, 7.56], "Al42": [1.74, 6.68, 5.58], "Al43": [10.71, 9.27, 6.23], "Al44": [2.51, 0.35, 1.35], "Al45": [9.08, 4.17, 2.27], "Al46": [4.35, 2.81, 2.24], "Al47": [9.7, 10.02, 3.06], "N48": [9.24, 5.75, 3.33], "N49": [5.91, 3.66, 1.81], "N50": [2.95, 3.99, 1.75], "N51": [4.0, 3.32, 9.25], "N52": [6.61, 4.83, 4.68], "N53": [4.24, -0.02, 9.52], "N54": [9.12, 3.63, 8.21], "N55": [8.16, 6.39, 8.83], "N56": [1.42, 10.25, 5.49], "N57": [4.75, 7.25, 8.58], "N58": [3.85, 3.96, 6.37], "N59": [9.0, 8.8, 7.11], "N60": [6.22, 5.45, 10.39], "N61": [1.72, 5.2, 4.48], "N62": [1.32, 0.25, -0.03], "N63": [2.1, 1.23, 8.31], "O64": [7.52, 2.08, 5.53], "O65": [9.13, 9.28, 9.92], "O66": [1.01, 9.34, 7.9], "O67": [10.09, 1.07, 3.94], "O68": [2.93, 7.86, 5.21], "O69": [4.04, 9.2, 6.99], "O70": [0.74, 9.66, 2.88], "O71": [10.42, 1.7, 6.7], "O72": [3.06, 9.29, 1.68], "O73": [5.86, 9.45, 1.0], "O74": [5.13, 6.57, 5.79], "O75": [7.7, 0.71, 8.09], "O76": [1.78, 1.45, 2.58], "O77": [8.43, 8.83, 2.4], "O78": [6.71, 9.99, 5.69], "O79": [4.35, 7.02, 0.79], "O80": [6.93, 2.8, 9.66], "O81": [8.91, 5.81, 6.4], "O82": [6.84, 1.05, 0.6], "O83": [5.02, 1.48, 6.99], "O84": [0.05, 3.76, 2.51], "O85": [1.3, 4.02, 7.21], "O86": [2.51, 6.42, 7.27], "O87": [9.2, 0.27, 1.57], "O88": [2.66, 5.43, 9.67], "O89": [10.09, 3.72, 5.17], "O90": [0.35, 7.38, 6.38], "O91": [10.68, 6.99, 8.93], "O92": [6.71, 6.59, 2.32], "O93": [8.23, 2.95, 3.2], "O94": [8.49, 3.98, 0.65], "O95": [4.47, 5.87, 3.07], "O96": [2.22, 2.11, 5.33], "O97": [6.73, 0.32, 3.23], "O98": [5.18, 8.48, 3.53], "O99": [2.46, 8.22, 9.53], "O100": [0.21, 8.56, 0.61], "O101": [9.58, 9.32, 4.72], "O102": [4.84, 2.6, 3.97], "O103": [6.29, 4.57, 7.62], "O104": [1.75, 6.79, 2.25], "O105": [9.85, 1.3, 9.79], "O106": [1.32, 3.09, -0.06], "O107": [6.67, 8.85, 8.88], "O108": [7.43, 7.43, 4.73], "O109": [4.07, 1.28, 1.29], "O110": [8.97, 6.67, 0.65], "O111": [4.11, 0.18, 4.8], "Ga112": [8.19, 9.63, 8.49]}}, "gap_in_hse06_ev": 4.52, "gap_in_r2scan_ev": 3.7, "levels": [{"charges": "+1/0", "above_valence_edge_in_hse06_ev": 0.89, "below_conduction_edge_in_hse06_ev": 3.63, "above_valence_edge_in_r2scan_ev": 0.36, "notes_on_hse06": ["Here a carrier lies mainly on the film's atoms beyond the defect's first neighbours at charge +1, in a trap that the film has anyway or that the defect made."]}, {"charges": "0/−1", "above_valence_edge_in_hse06_ev": 5.06, "below_conduction_edge_in_hse06_ev": -0.54, "above_valence_edge_in_r2scan_ev": 4.41, "notes_on_hse06": ["Here it lies above the conduction edge, so charge −1 is at best metastable.", "Here the spin changes on the atoms beside the Ga, and hardly on the Ga itself."]}, {"charges": "−1/−2", "above_valence_edge_in_hse06_ev": 2.81, "below_conduction_edge_in_hse06_ev": 1.71, "above_valence_edge_in_r2scan_ev": 2.23, "notes_on_hse06": ["Here the spin changes on the atoms beside the Ga, and hardly on the Ga itself."]}, {"charges": "0/−2", "above_valence_edge_in_hse06_ev": 3.94, "below_conduction_edge_in_hse06_ev": 0.59, "above_valence_edge_in_r2scan_ev": 3.32}], "vertical_levels": [{"from_charge": "−2", "to_charge": "−1", "above_valence_edge_in_hse06_ev": 0.91, "below_conduction_edge_in_hse06_ev": 3.61}], "states_in_hse06": [{"charge": "+1", "unpaired_electrons": 1, "carriers": "some trapped elsewhere in the film", "lowest_of_the_charges_tried_at_fermi_levels": "below 0.89 eV", "formation_energy_in_r2scan_ev": 2.48, "correction_included_in_hse06_ev": 0.28, "bonds_of_the_added_Ga": "O at 1.81, N at 1.84, O at 1.84, O at 1.88 Å", "atoms_with_most_spin": [{"atom": "N52", "spin": 0.85, "from_the_added_atom_angstrom": 6.5, "bonds": "Al at 1.88, Al at 1.90, Al at 1.96 Å"}], "other_minima": [{"uncorrected_energy_over_this_in_hse06_ev": 0.4, "unpaired_electrons": 1}], "unpaired_electrons_tried_in_either_method": [1], "starts": {"HSE06": 3, "r²SCAN": 8}, "largest_force_ev_per_angstrom": 0.039, "relaxed_positions_of_atoms_that_moved_over_0.15_angstrom": {"Al12": [6.65, 2.84, 3.73], "Al15": [5.69, 10.2, 4.1], "Al38": [9.22, 2.23, 4.79], "Al39": [5.69, 6.96, 3.99], "N52": [6.73, 4.49, 4.79], "O71": [10.35, 1.77, 6.51], "O77": [8.3, 8.91, 2.5], "O93": [8.38, 2.89, 3.23], "O97": [6.61, 0.61, 3.17]}}, {"charge": "0", "unpaired_electrons": 0, "lowest_of_the_charges_tried_at_fermi_levels": "above 0.89 eV and below 3.94 eV", "formation_energy_in_r2scan_ev": 2.84, "bonds_of_the_added_Ga": "O at 1.82, N at 1.83, O at 1.84, O at 1.87 Å", "unpaired_electrons_tried_in_either_method": [0], "starts": {"HSE06": 1, "r²SCAN": 8}, "largest_force_ev_per_angstrom": 0.02}, {"charge": "−1", "unpaired_electrons": 1, "carriers": "on or beside the defect", "formation_energy_in_r2scan_ev": 7.25, "correction_included_in_hse06_ev": 0.04, "bonds_of_the_added_Ga": "O at 1.84, N at 1.85, O at 1.92, O at 1.97 Å", "atoms_with_most_spin": [{"atom": "Al1", "spin": 0.37, "from_the_added_atom_angstrom": 2.8, "bonds": "O at 1.77, O at 1.77, N at 1.83 Å"}, {"atom": "O75", "spin": 0.11, "from_the_added_atom_angstrom": 1.9, "bonds": "Al at 1.77, Al at 1.78, Ga at 1.92 Å"}], "unpaired_electrons_tried_in_either_method": [1], "starts": {"HSE06": 1, "r²SCAN": 12}, "largest_force_ev_per_angstrom": 0.025, "relaxed_positions_of_atoms_that_moved_over_0.15_angstrom": {"Al1": [5.22, 9.72, 8.22], "Al18": [2.26, 3.95, 5.75], "Al21": [6.31, 6.77, 9.13], "Al23": [3.84, 1.72, 8.52], "Al26": [3.27, 4.87, 8.09], "N53": [4.21, 0.13, 9.5], "N57": [4.61, 6.44, 8.45], "O71": [10.37, 1.76, 6.51], "O75": [7.81, 0.81, 8.01], "O88": [2.5, 5.46, 9.78], "O103": [6.4, 4.46, 7.6], "O107": [6.35, 8.56, 8.93], "Ga112": [7.98, 9.57, 8.46]}}, {"charge": "−2", "unpaired_electrons": 0, "carriers": "on or beside the defect", "lowest_of_the_charges_tried_at_fermi_levels": "above 3.94 eV", "formation_energy_in_r2scan_ev": 9.48, "correction_included_in_hse06_ev": 0.39, "bonds_of_the_added_Ga": "N at 1.90, O at 1.93, O at 1.98, Al at 2.55 Å", "unpaired_electrons_tried_in_either_method": [0, 2], "starts": {"HSE06": 1, "r²SCAN": 31}, "largest_force_ev_per_angstrom": 0.035, "relaxed_positions_of_atoms_that_moved_over_0.15_angstrom": {"Al1": [5.27, 9.41, 8.55], "Al12": [6.62, 3.21, 3.8], "Al14": [4.01, 7.24, 6.85], "Al21": [6.19, 6.61, 9.11], "Al24": [3.13, 9.55, 5.68], "Al25": [1.39, 7.53, 8.4], "Al26": [3.24, 4.77, 8.07], "Al34": [9.7, 7.71, 10.29], "Al37": [3.8, 6.91, 9.91], "N54": [9.26, 3.67, 8.27], "N57": [4.59, 6.12, 8.28], "N60": [6.2, 5.28, 10.46], "O64": [7.48, 2.13, 5.38], "O65": [8.97, 9.29, 9.91], "O66": [1.07, 9.2, 7.89], "O69": [4.11, 9.02, 7.17], "O71": [10.38, 1.79, 6.51], "O75": [7.83, 0.89, 7.9], "O79": [4.31, 6.88, 0.88], "O86": [2.33, 6.46, 7.25], "O90": [0.17, 7.38, 6.17], "O99": [2.61, 8.17, 9.53], "O103": [6.44, 4.32, 7.56], "O107": [5.33, 8.04, 9.63], "Ga112": [7.8, 9.61, 8.4]}}]}